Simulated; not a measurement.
{"formula": "Ca3Pd3Au", "space_group": "Cmcm", "property": "plasma frequency and Fermi velocity", "method": {"name": "r²SCAN", "program": "The DFT code and BoltzTraP2 26.3.1", "known_error": "In our tests on 28 metals, its plasma frequencies missed the measured ones by 13% in the median and were mostly too high, most of all in the magnets Fe and FeSn, at 1.7 and 2.6 times the measured."}, "notes": ["BoltzTraP2 interpolated the bands from 840 irreducible k-points. The sums over the Fermi surface are at 300 K, without spin–orbit coupling. The plasma frequency is Drude's, unscreened. All electrons are taken to have one mean free path λ, which isn't calculated. Correlations that make electrons heavier are left out."], "structure": {"cell": {"a": 4.331, "b": 10.283, "c": 13.991}, "sites": [["Ca", "4c", 0, 0.0232, 0.25], ["Ca", "8f", 0, 0.3027, 0.0996], ["Pd", "4c", 0, 0.7394, 0.25], ["Pd", "8f", 0, 0.4079, 0.5949], ["Au", "4a", 0, 0, 0]], "relaxed_in": "r²SCAN", "starting_structure": "a calculated one from the Alexandria database"}, "values": {"plasma_frequency_eV": 3.44, "rms_fermi_velocity_1e5_m_per_s": 5.35, "resistivity_times_mean_free_path_1e-16_ohm_m2": 23.4, "lowest_plasma_frequency_eV": 3.26, "highest_plasma_frequency_eV": 3.67, "resistivity_times_mean_free_path_along_best_axis_1e-16_ohm_m2": 20.4, "resistivity_times_mean_free_path_along_worst_axis_1e-16_ohm_m2": 25.4}, "ground_state": {"method": "r²SCAN", "program": "dft", "energy_above_hull_meV_per_atom": 44, "magnetic_order": "none"}, "notes_on_the_results": {"notes": ["The plasma frequency is 3.67 eV along c, 3.38 along b and 3.26 along a, with a root mean square of 3.44. On their own k-mesh, these sums have 0.35 states per eV and atom at the Fermi level.", "The resistivity times λ is 20.4 × 10⁻¹⁶ Ω m² along c, 25.1 along b and 25.4 along a, with a harmonic mean of 23.4."]}, "run_times": {"this_property": ["r²SCAN single point with band energies, 7 runs (14 atoms, 160 k-points): from 23 s (bands at 60 k-points) to 75 s (bands at 840 k-points) on 16 vCPUs (Intel Xeon), summing to 4.8 min.", "BoltzTraP2, band interpolation and Boltzmann transport, 4 runs (14 atoms, 6 bands): from 4 s (60 irreducible k-points) to 7 s (840 irreducible k-points) on 4 vCPUs (AMD EPYC), summing to 19 s.", "Together these used 78 vCPU-minutes."]}}